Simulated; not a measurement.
{"formula": "LaBiF6", "space_group": "Amm2", "property": "effective masses", "method": {"name": "r²SCAN without spin–orbit coupling or phonons, as the bare bands' conductivity masses, averaged over each edge's carriers at 300 K", "program": "The DFT code and BoltzTraP2 26.3.1", "known_error": "Without spin–orbit coupling, masses in compounds of Tl, Pb, Bi, Po or At can be far off, and in our tests on two lead chalcogenides were about four times the measured ones or more."}, "notes": ["A carrier's mass is the harmonic mean over directions.", "The distance to the next band is the least at one k-point, among the states within 0.1 eV of the edge.", "Spin–orbit coupling on its heavy atoms can change the masses markedly.", "Coordinates of k are in the reciprocal axes of the conventional cell.", "The remaining notes are on the crystal's structure and ground state.", "Without spin–orbit coupling, the gap in r²SCAN of a compound of Pb, Bi or Po can be far wider than the real one, as it is in PbTe and Bi₂Te₃.", "With spin–orbit coupling a gap in r²SCAN is usually too narrow, so it needn't be nearer the real one than the gap without."], "values": {"electron_mass_mₑ": 1.2, "electron_masses_by_direction_mₑ": {"along c": 0.81, "along b": 0.85, "along a": 6.0}, "electron_density_of_states_mass_mₑ": 1.4, "effective_density_of_conduction_states_at_300_K_per_cm3": 4.3e+19, "conduction_bottom_at": "zone-boundary point k = (0, 0, 1)", "distance_to_the_next_conduction_band_eV": 0.51, "hole_mass_mₑ": 2.4, "hole_masses_by_direction_mₑ": {"along a": 1.2, "along b": 4.2, "along c": 5.2}, "hole_density_of_states_mass_mₑ": 5.1, "effective_density_of_valence_states_at_300_K_per_cm3": 2.9e+20, "valence_top_at": "near k = (0.5, 0.52, 0.02)", "distance_to_the_next_valence_band_eV": 0.86}, "structure": {"cell": {"a": 7.31, "b": 3.891, "c": 7.818}, "sites": [["La", "2a", 0, 0, 0], ["Bi", "2b", 0.5, 0, 0.4684], ["F", "2a", 0, 0, 0.6919], ["F", "2b", 0.5, 0, 0.752], ["F", "4c", 0.1796, 0, 0.3885], ["F", "4c", 0.3282, 0, 0.0594]], "relaxed_in": "r²SCAN", "starting_structure": "a calculated one, made by putting other elements into a structure from the Materials Project or the Crystallography Open Database and relaxing it with the learned potential PET-OMat"}, "ground_state": {"method": "r²SCAN", "program": "dft", "energy_above_hull_meV_per_atom": 22, "magnetic_order": "none"}, "run_times": {"this_property": ["r²SCAN single point with band energies, 3 runs (8 atoms, 108 k-points): from 7 s (bands at 1 k-point) to 19 s (bands at 249 k-points) on 4 vCPUs (AMD EPYC), summing to 40 s.", "r²SCAN single point with band energies, 3 runs (8 atoms, 108 k-points): from 8 s to 14 s (both of those: bands at 320 k-points) on 16 vCPUs (AMD EPYC), summing to 31 s.", "BoltzTraP2, band interpolation and Boltzmann transport (8 atoms, 2 bands, 594 irreducible k-points): 8 s on 4 vCPUs (AMD EPYC).", "Together these used 11 vCPU-minutes."]}}